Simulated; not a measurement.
{"formula": "PaOAt2", "space_group": "R3m", "property": "band gap", "method": {"name": "HSE06, without phonons or spin–orbit coupling", "program": "dft", "known_error": "We have no test on such magnets, and in our tests on four magnetic dioxides of actinides HSE06 missed the measured gap by 0.3 eV on average."}, "notes": ["Spin–orbit coupling, which is left out, splits the 5f bands of protactinium, and may change this gap markedly.", "HSE06's band edges were sought on its k-mesh, at points where the ground state's bands lie at or near their edges, and where its own levels pointed to a narrower gap. So a place that symmetry doesn't fix is usually taken from those bands, and is only rough.", "HSE06 with spin–orbit coupling isn't set up here for magnets.", "Coordinates of k are in the reciprocal axes of the conventional cell.", "The remaining notes are on the crystal's structure and ground state.", "Nearly all the compounds of At from which the hull is built are copies of like elements' compounds, so a missing competing phase is likelier than usual.", "Few compounds of Pa have been made, so a missing competing phase is likelier than usual.", "Spin–orbit coupling, left out unless a result names it, is strong in At. In our r²SCAN tests it raised four astatides' formation energies by 0.2 eV per At atom, lowered KAtF₄'s by as much, and narrowed the astatides' gaps by up to 0.9 eV.", "A partly filled 5f shell has several states in r²SCAN, and a calculation can end in one that is up to 0.1 eV per atom above the lowest, with another gap and another ranking of the magnetic orders.", "r²SCAN puts the filled 5f levels of protactinium too high and the empty ones too low, so the real gap may be much wider than r²SCAN's.", "r²SCAN+rVV10 can choose the wrong magnetic order, or give one to a crystal that really has none."], "caution": "The crystal's structure or ground state is in some doubt; see the notes after the results.", "structure": {"cell": {"a": 3.93, "c": 25.525}, "sites": [["Pa", "3a", 0, 0, 0], ["O", "3a", 0, 0, 0.3333], ["At", "3a", 0, 0, 0.5696], ["At", "3a", 0, 0, 0.7636]], "relaxed_in": "r²SCAN+rVV10", "starting_structure": "a guess, made by putting other elements into another crystal's structure, with its cell estimated from like compounds, by learned potentials and a fit to DFT's volumes"}, "values": {"band_gap_eV": 1.34, "gap_type": "direct", "valence_top_at": "near k = (0.33, 0.32, 0.14)", "conduction_bottom_at": "near k = (0.33, 0.32, 0.14)", "least_direct_gap_eV": 1.34, "band_gap_with_spin_orbit_eV": null, "sizes_of_the_largest_moments_within_atomic_spheres_μB": {"Pa": 0.67}}, "ground_state": {"method": "r²SCAN+rVV10", "program": "dft", "energy_above_hull_meV_per_atom": 0, "band_gap_eV": 0.11, "band_gap_with_spin_orbit_eV": 0.0, "magnetic_order": "ferromagnetic", "kind_of_order_is_decided_in_this_method": false}, "notes_on_the_results": {"notes": ["Both edges belong to the majority spin.", "The conduction bands are as low at Γ, to within 0.01 eV.", "The remaining notes are on the crystal's structure and ground state.", "The ground state's moments on protactinium are the spins alone, without the orbital moments that spin–orbit coupling brings. The real moments on protactinium, and their order, may be quite different, or they may vanish.", "The magnetic order is undecided, since the lowest states are too close to rank with confidence."]}, "run_times": {"this_property": ["HSE06 single point with band energies, 7 runs (4 atoms, 64 k-points, spin-polarised): from 68 s (bands at 5 k-points) to 5.6 min (bands at 19 k-points) on 16 vCPUs (Intel Xeon), summing to 26 min.", "PBEsol+U single point, 3 runs (4 atoms, 25 k-points, spin-polarised): 6 to 20 s each on 4 vCPUs (Intel Xeon), summing to 34 s.", "PBEsol+U search for the lowest filling of the orbitals (4 atoms, 25 k-points, spin-polarised, light settings): 27 s on 4 vCPUs (Intel Xeon).", "Together these used 7.1 vCPU-hours."]}}